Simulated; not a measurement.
{"formula": "CH10AlFN2O6P2", "space_group": "Cmcm", "property": "refractive index and optical absorption", "method": {"name": "r²SCAN+rVV10 by independent particles, moved to HSE06's gap, without excitons, local fields, phonons or spin–orbit coupling", "program": "dft", "known_error": "In our tests on 54 crystals with direct gaps over 1.2 eV, it missed the refractive index measured below the gap by 3% on average, while Abbe numbers were about a quarter too high, and absorption near the edge was often only half the measured."}, "notes": ["Local fields would lower the index and the absorption most for light polarised perpendicular to its chains.", "The onsets share the error of HSE06's gap. In our tests on 19 crystals other than halides to which it gave over 6 eV, HSE06 missed the measured gap, mostly an edge of absorption, by 0.65 eV on average, and was usually too narrow.", "The remaining notes are on the crystal's structure and ground state.", "The gap in r²SCAN+rVV10 is typically 20 to 30% too narrow, by our tests."], "values": {"refractive_index_at_long_wavelengths": 1.54, "electronic_permittivity": 2.36, "refractive_index_at_589_nm": 1.55, "refractive_index_at_589_nm_by_polarisation": {"along a": 1.57, "along b": 1.54, "along c": 1.54}, "birefringence_at_long_wavelengths": 0.027, "birefringence_at_589_nm": 0.029, "abbe_number": 78, "onset_of_direct_absorption_at_1_per_μm_eV": 7.69, "onset_above_band_gap_eV": 0.35, "onset_of_direct_absorption_at_10_per_μm_eV": 8.66, "direct_absorption_at_589_nm_per_μm": 0, "efficiency_of_an_ideal_solar_cell_0.5_μm_thick_by_direct_absorption_percent": 0.0}, "structure": {"cell": {"a": 16.613, "b": 7.374, "c": 7}, "sites": [["N", "8g", 0.1782, 0.238, 0.25], ["H", "8f", 0, 0.5167, 0.6261], ["H", "8g", 0.1764, 0.3792, 0.25], ["H", "8g", 0.2373, 0.1919, 0.25], ["H", "16h", 0.1477, 0.1944, 0.1301], ["Al", "4a", 0, 0, 0], ["C", "4c", 0, 0.5726, 0.25], ["P", "8g", 0.0885, 0.7166, 0.25], ["O", "8g", 0.1652, 0.6086, 0.25], ["O", "16h", 0.0807, 0.1639, 0.5701], ["F", "4c", 0, 0.0935, 0.25]], "relaxed_in": "r²SCAN+rVV10", "starting_structure": "a measured one from the Crystallography Open Database"}, "ground_state": {"method": "r²SCAN+rVV10", "program": "dft", "energy_above_hull_meV_per_atom": 0, "magnetic_order": "none"}, "notes_on_the_results": {"notes": ["Every transition is moved up by 1.22 eV, which makes the least direct gap 7.45 eV, as in HSE06. The band gap in HSE06 is 7.34 eV, and without phonons nothing is absorbed between the two.", "The transition across r²SCAN+rVV10's least direct gap, at Γ, is forbidden or nearly so: its Kane energy 2|p|²/m is under 0.01 eV. The first transition at that point whose mean Kane energy is 1 eV or more lies 0.21 eV higher.", "Some polarisation reaches 1 per μm at 7.65 eV, and at 8.23 eV all of them do, a spread of 0.58 eV. By axis, it is first reached at 7.65 eV along a, 7.88 eV along b and 8.23 eV along c.", "Up to 14 eV, the mean ε₂, smoothed, has peaks of 2.4 at 10.6 eV and 2.7 at 12.0 eV."]}, "run_times": {"this_property": ["HSE06 single point with band energies (46 atoms, 3×3×3 k-mesh, bands at 6 k-points): 37 s on 16 vCPUs (AMD EPYC).", "r²SCAN+rVV10 single point with independent-particle optics, 2 runs (46 atoms, 48 k-points): 19 s (1 k-point for the optics, 79 empty bands) and 2.0 min (114 empty bands) on 16 vCPUs (AMD EPYC).", "Together these used 47 vCPU-minutes."]}}